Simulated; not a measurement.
{"property": "hyperfine couplings of a paramagnetic defect, as ESR and ENDOR would see them", "host": "4H-SiC", "formula": "SiC", "defect": "an interstitial F next to an interstitial F", "symbol": "F_i–F_i", "charge": -1, "spin_S": "1/2", "method": "Every coupling is calculated by DFT, and not measured, in the plane-wave PAW program VASP 6.6.1 (a patched build), with the tensors as in Szász, Hornos, Marsman and Gali (Phys. Rev. B 88, 075202). Each is under its method's name: the screened hybrid HSE06; DD-PBE0, an unscreened hybrid with a share of 1/ε∞ = 0.151 of exact exchange (with ε∞ from r²SCAN in our DFT code); the meta-GGA r²SCAN; or the GGA PBEsol. With less exact exchange a trapped carrier tends to spread further. The cell has 160 sites, on r²SCAN's lattice from our DFT code, with the Γ point alone, a cutoff of 400 eV and the PAW files C, F and Si_GW. The starting structure and the spin came from an earlier search over sites, shapes and spins, in r²SCAN and HSE06 in our DFT code. HSE06 relaxed it at that spin, aiming at forces under 0.05 eV/Å. Each method was then made self-consistent at that one structure and spin, from HSE06's orbitals. To show the one k-point's error, which is probably smaller in the hybrids, PBEsol was also run on a 2×2×2 Monkhorst–Pack mesh. The contact term includes VASP's perturbative term for the core's polarisation at C and F, which VASP finds with a GGA's potential in every method. It leaves out the frozen core's polarisation at Si. The calculation is scalar-relativistic, with no spin–orbit coupling, and so has no g shift and no orbital term. It has no vibrations either. Nuclear spins, moments and abundances are from EasySpin's table, after Stone (IAEA INDC(NDS)-0658 and 0650).", "lab_check": "For nuclei other than transition-metal guests' own, the method passed its check against 73 measured couplings of 45 centres: HSE06's median error in a coupling's size was 7%, with 65 within 30%. DD-PBE0's was 7%, r²SCAN's 10% and PBEsol's 19%. HSE06's median error in 16 measured quadrupole couplings' sizes was 8%, and 58 of 71 centres had the point group of their source's model. Signs weren't checked, and many of the measured values were read from abstracts or from others' tables. Another 8 measured centres have no finished calculation.", "known_error": "In tests in HSE06 on a few centres, the largest coupling of the atom with the most spin changed by up to 7% in a cell twice as large (5 centres, in SiC, AlN, Si₃N₄ and HfO₂), by up to 3% with a higher cutoff and finer grids (9 centres), and by under 1% when relaxed further (10). In the first two of those tests, weaker couplings changed by up to 11% and 6%. All of those were at the Γ point. For five more centres in smaller cells of InGaZnO₄, In₂O₃ and ZnO, three of them at a mean-value point, the higher cutoff and finer grids changed none by over 4%. In narrower gaps the spin reaches further, and the errors are larger: for Se⁺ in Si, in PBEsol, 512 sites on a mesh changed the nearest Si's coupling by about 20%, and a weaker one by over a factor of two. Each PAW file was tested on a few small radicals or free ions, against all-electron X2C in PySCF in the same functional, with the coupling's operator by our own code. Each isotope below has VASP's error in a for the worst test with s-like spin, and for the worst with pure p or d spin, whose a comes from polarisation alone, where there was such a test. Those errors are percentages of the all-electron HSE06 value, and a positive one lies on the side away from zero. With p or d spin, much of r²SCAN's and PBEsol's difference from HSE06 in a is this error in the core's treatment, so b and the atoms' spins compare the functionals more fairly. The field gradients weren't tested in that way. Quadrupole couplings of B, Zn, Ga, Ge and In may be somewhat off. Searching 61 defects again, with three times the random moves, found a lower state at 7 of their 183 stable charges (4%).", "definitions": "Couplings are for H = S·A·I, with the state's whole spin S, and include the sign of the isotope's magnetic moment. The isotropic part a is the contact term. The axial part b is half of the dipolar principal value of largest size, so an axial tensor has a + 2b along its axis and a − b across it. At g = 2, 28.0 MHz splits a line by 1 mT. Vzz is the electric field gradient's principal value of largest size, and η is |Vxx − Vyy|/|Vzz|. In the methods other than HSE06, b and Vzz are from the principal values whose axes lie nearest to HSE06's. An atom's spin is the net spin, in electrons, of all the space that is nearer to it than to any other atom, so a vacancy's is shared among its neighbours. The parts by angular momentum are those within its PAW sphere, which misses much of a diffuse orbital and can take in some of a neighbour's. Places are in Å from the defect's middle. They and the axes are in the Cartesian frame of the primitive cell below. A small v is a vacancy.", "notes": ["In the search this charge was never the lowest, at any Fermi level in the gap, so it would be seen only out of equilibrium, as after light or irradiation."], "structure_in_HSE06": {"in_words": "One F lies between the sites, with 2 Si at 1.70 to 2.18 Å, 1 C at 2.21 Å and 1 F at 2.23 Å. One F lies between the sites, with 2 Si at 1.70 to 2.19 Å, 1 C at 2.21 Å and 1 F at 2.23 Å. Those two atoms are 2.22 Å apart. Of the host's other atoms, these have drawn apart: Si–C from 1.90 to 2.95 Å.", "atoms_as_element_x_y_z_spin": ["F -0.56 -0.96 0.00 0.04", "F 0.56 0.96 0.00 0.04", "Si 0.47 -0.27 -1.17 0.01", "Si -0.95 -2.95 -0.81 0.00", "Si 2.08 2.30 -0.80 0.00", "C 0.59 -0.34 1.78 0.71", "Si -1.01 2.33 -0.83 0.00", "Si -2.52 -0.30 -0.83 0.00", "C 0.60 -2.14 -1.58 0.00", "C 2.16 0.54 -1.58 0.00", "C -1.11 0.64 -1.67 0.00", "C -2.55 -0.29 1.11 0.00", "C -0.99 -3.02 1.12 0.00", "C 2.13 2.36 1.12 0.00", "C -1.03 2.35 1.11 0.00", "Si 0.54 -2.15 1.84 0.01", "Si 2.14 0.61 1.84 0.01", "Si -1.02 0.59 1.85 0.00"]}, "spin_on_all_atoms_by_element": {"HSE06": {"C": 0.84, "F": 0.09, "Si": 0.07}, "DD-PBE0": {"C": 0.83, "F": 0.09, "Si": 0.08}, "r²SCAN": {"C": 0.84, "F": 0.09, "Si": 0.07}, "PBEsol": {"C": 0.8, "F": 0.1, "Si": 0.11}, "PBEsol on the mesh": {"C": 0.8, "F": 0.09, "Si": 0.11}}, "isotopes": {"¹⁹F": {"I": "1/2", "γ/2π_MHz/T": 40.078, "natural_abundance_percent": 100.0, "tests_on_radicals": {"with s-like spin": {"all_electron_a_in_HSE06_MHz": 999, "VASP's_error_percent": {"HSE06": -1, "r²SCAN": 7, "PBEsol": 0}}, "with pure p spin": {"all_electron_a_in_HSE06_MHz": 153, "VASP's_error_percent": {"HSE06": 32, "r²SCAN": 205, "PBEsol": 59}}, "VASP's_error_in_b_in_HSE06_percent": 1}}, "¹³C": {"I": "1/2", "γ/2π_MHz/T": 10.708, "natural_abundance_percent": 1.07, "tests_on_radicals": {"with s-like spin": {"all_electron_a_in_HSE06_MHz": 288, "VASP's_error_percent": {"HSE06": 1, "r²SCAN": 9, "PBEsol": 5}}, "with pure p spin": {"all_electron_a_in_HSE06_MHz": 83.2, "VASP's_error_percent": {"HSE06": 5, "r²SCAN": 40, "PBEsol": 19}}, "VASP's_error_in_b_in_HSE06_percent": 3}}, "²⁹Si": {"I": "1/2", "γ/2π_MHz/T": -8.465, "natural_abundance_percent": 4.6832, "tests_on_radicals": {"with s-like spin": {"all_electron_a_in_HSE06_MHz": -416, "VASP's_error_percent": {"HSE06": 1, "r²SCAN": -5, "PBEsol": 2}}, "with pure p spin": {"all_electron_a_in_HSE06_MHz": -145, "VASP's_error_percent": {"HSE06": 3, "r²SCAN": -15, "PBEsol": 8}}, "VASP's_error_in_b_in_HSE06_percent": -1}}}, "about_the_shells": "No symmetry was imposed on the runs. The approximate point group has those of the crystal's operations that keep the nearby atoms within 0.07 Å (0.2 Å in a flexible network, if its bonds match), and the main spins and their couplings within 15%, in HSE06 or on a mesh if one was run. Spins and tensors are averaged over it, since the supercell and its k-point often have less symmetry than the defect. Where they split like nuclei by more than that, the group found is too low. A shell is the nuclei of one element that lie about as far from the defect's middle and whose principal values match within about 5% of the largest, by symmetry or by chance. Its values are their mean, and its place, neighbours and axis are those of one of them. Only the defect's own atoms, those with the most spin and the most strongly coupled are given, and none that lies nearly as close to the defect's image in the next cell. The values are for one frozen structure, whose spin can be gathered on fewer atoms than ESR finds. A real centre that hops or tunnels between like distortions shows their average, and one on another of the host's sites may differ.", "approximate_point_group": "Cs", "shells": [{"nucleus": "¹⁹F", "count": 2, "role": "the defect's own", "place_Å": "-0.56 -0.96 0.00", "from_the_nearest_atom_with_the_most_spin_Å": 2.21, "neighbours": "1 Si at 1.70 Å", "spin_on_each_atom": {"HSE06": 0.044, "DD-PBE0": 0.045, "r²SCAN": 0.044, "PBEsol": 0.047, "PBEsol on the mesh": 0.047}, "spin_in_its_sphere_in_HSE06": {"s": 0.003, "p": 0.029}, "isotropic_a_MHz": {"HSE06": 316, "DD-PBE0": 308, "r²SCAN": 322, "PBEsol": 297, "PBEsol on the mesh": 291}, "core's_part_of_a_in_HSE06_MHz": -43.0, "axial_b_MHz": {"HSE06": 72.1, "DD-PBE0": 73.2, "r²SCAN": 73.5, "PBEsol": 74.9, "PBEsol on the mesh": 74.6}, "principal_values_in_HSE06_MHz": [460, 244, 243], "axis_of_b_in_HSE06": "0.61 0.22 0.76"}, {"nucleus": "¹³C", "count": 1, "role": "the one with the most spin in HSE06", "place_Å": "0.59 -0.34 1.78", "neighbours": "3 Si at 1.81 to 1.86 Å", "spin_on_each_atom": {"HSE06": 0.711, "DD-PBE0": 0.692, "r²SCAN": 0.712, "PBEsol": 0.637, "PBEsol on the mesh": 0.641}, "spin_in_its_sphere_in_HSE06": {"s": 0.025, "p": 0.389}, "isotropic_a_MHz": {"HSE06": 83.4, "DD-PBE0": 75.0, "r²SCAN": 139, "PBEsol": 63.3, "PBEsol on the mesh": 62.6}, "core's_part_of_a_in_HSE06_MHz": -81.3, "axial_b_MHz": {"HSE06": 69.5, "DD-PBE0": 68.4, "r²SCAN": 71.4, "PBEsol": 62.3, "PBEsol on the mesh": 62.7}, "principal_values_in_HSE06_MHz": [222, 14.0, 13.7], "axis_of_b_in_HSE06": "0.08 -0.05 1.00"}, {"nucleus": "¹³C", "count": 2, "place_Å": "0.55 -2.15 3.72", "from_the_nearest_atom_with_the_most_spin_Å": 2.65, "neighbours": "4 Si at 1.85 to 1.89 Å", "spin_on_each_atom": {"HSE06": 0.036, "DD-PBE0": 0.037, "r²SCAN": 0.037, "PBEsol": 0.04, "PBEsol on the mesh": 0.039}, "spin_in_its_sphere_in_HSE06": {"s": 0.004, "p": 0.017}, "isotropic_a_MHz": {"HSE06": 27.7, "DD-PBE0": 27.0, "r²SCAN": 29.9, "PBEsol": 25.5, "PBEsol on the mesh": 24.9}, "core's_part_of_a_in_HSE06_MHz": -2.91, "axial_b_MHz": {"HSE06": 3.63, "DD-PBE0": 3.72, "r²SCAN": 3.77, "PBEsol": 3.96, "PBEsol on the mesh": 3.89}, "principal_values_in_HSE06_MHz": [35.0, 24.2, 23.9], "axis_of_b_in_HSE06": "-0.06 -0.51 0.86"}, {"nucleus": "²⁹Si", "count": 2, "place_Å": "0.54 -2.15 1.84", "from_the_nearest_atom_with_the_most_spin_Å": 1.81, "neighbours": "4 C at 1.81 to 1.90 Å", "spin_on_each_atom": {"HSE06": 0.008, "DD-PBE0": 0.01, "r²SCAN": 0.005, "PBEsol": 0.013, "PBEsol on the mesh": 0.013}, "spin_in_its_sphere_in_HSE06": {"s": -0.003, "p": -0.01, "d": 0.012}, "isotropic_a_MHz": {"HSE06": 25.3, "DD-PBE0": 21.8, "r²SCAN": 25.9, "PBEsol": 15.5, "PBEsol on the mesh": 15.4}, "axial_b_MHz": {"HSE06": 0.76, "DD-PBE0": 0.65, "r²SCAN": 0.88, "PBEsol": 0.53, "PBEsol on the mesh": 0.52}, "principal_values_in_HSE06_MHz": [26.9, 24.7, 24.4], "axis_of_b_in_HSE06": "-0.18 0.95 -0.26"}, {"nucleus": "²⁹Si", "count": 2, "place_Å": "3.65 1.48 4.29", "from_the_nearest_atom_with_the_most_spin_Å": 4.36, "neighbours": "4 C at 1.85 to 1.89 Å", "spin_on_each_atom": {"HSE06": 0.011, "DD-PBE0": 0.012, "r²SCAN": 0.012, "PBEsol": 0.013, "PBEsol on the mesh": 0.013}, "spin_in_its_sphere_in_HSE06": {"s": 0.002, "p": 0.006, "d": 0.001}, "isotropic_a_MHz": {"HSE06": -17.6, "DD-PBE0": -17.9, "r²SCAN": -19.6, "PBEsol": -18.3, "PBEsol on the mesh": -18.4}, "axial_b_MHz": {"HSE06": -2.16, "DD-PBE0": -2.21, "r²SCAN": -2.29, "PBEsol": -2.32, "PBEsol on the mesh": -2.28}, "principal_values_in_HSE06_MHz": [-21.9, -15.5, -15.3], "axis_of_b_in_HSE06": "0.86 0.47 0.21"}, {"nucleus": "²⁹Si", "count": 1, "place_Å": "2.09 -1.21 4.28", "from_the_nearest_atom_with_the_most_spin_Å": 3.04, "neighbours": "4 C at 1.89 Å", "spin_on_each_atom": {"HSE06": 0.002, "DD-PBE0": 0.002, "r²SCAN": 0.002, "PBEsol": 0.003, "PBEsol on the mesh": 0.003}, "spin_in_its_sphere_in_HSE06": {"s": 0.001}, "isotropic_a_MHz": {"HSE06": -14.1, "DD-PBE0": -14.4, "r²SCAN": -14.8, "PBEsol": -14.9, "PBEsol on the mesh": -14.4}, "axial_b_MHz": {"HSE06": -0.79, "DD-PBE0": -0.78, "r²SCAN": -0.76, "PBEsol": -0.78, "PBEsol on the mesh": -0.78}, "principal_values_in_HSE06_MHz": [-15.6, -13.4, -13.2], "axis_of_b_in_HSE06": "0.62 -0.36 0.70"}, {"nucleus": "¹³C", "count": 1, "place_Å": "-1.03 0.59 3.72", "from_the_nearest_atom_with_the_most_spin_Å": 2.7, "neighbours": "4 Si at 1.85 to 1.89 Å", "spin_on_each_atom": {"HSE06": 0.014, "DD-PBE0": 0.015, "r²SCAN": 0.014, "PBEsol": 0.016, "PBEsol on the mesh": 0.016}, "spin_in_its_sphere_in_HSE06": {"s": 0.001, "p": 0.006}, "isotropic_a_MHz": {"HSE06": 9.42, "DD-PBE0": 9.05, "r²SCAN": 10.1, "PBEsol": 7.94, "PBEsol on the mesh": 7.18}, "core's_part_of_a_in_HSE06_MHz": -1.08, "axial_b_MHz": {"HSE06": 1.78, "DD-PBE0": 1.81, "r²SCAN": 1.82, "PBEsol": 1.91, "PBEsol on the mesh": 1.89}, "principal_values_in_HSE06_MHz": [13.0, 7.74, 7.52], "axis_of_b_in_HSE06": "-0.50 0.29 0.82"}, {"nucleus": "²⁹Si", "count": 1, "place_Å": "-2.56 1.48 4.28", "from_the_nearest_atom_with_the_most_spin_Å": 4.41, "neighbours": "4 C at 1.85 to 1.89 Å", "spin_on_each_atom": {"HSE06": 0.005, "DD-PBE0": 0.005, "r²SCAN": 0.006, "PBEsol": 0.006, "PBEsol on the mesh": 0.006}, "spin_in_its_sphere_in_HSE06": {"s": 0.001, "p": 0.003}, "isotropic_a_MHz": {"HSE06": -7.93, "DD-PBE0": -7.95, "r²SCAN": -8.82, "PBEsol": -7.63, "PBEsol on the mesh": -8.27}, "axial_b_MHz": {"HSE06": -1.13, "DD-PBE0": -1.16, "r²SCAN": -1.19, "PBEsol": -1.2, "PBEsol on the mesh": -1.15}, "principal_values_in_HSE06_MHz": [-10.2, -6.82, -6.77], "axis_of_b_in_HSE06": "0.83 -0.48 -0.27"}], "agreement_between_methods": {"about": "Each is against HSE06. The overlap is 1 − Σ|s − s′|/Σ(|s| + |s′|) over all atoms, and is 1 where their spins are the same. The counts and the mean are over the shells above that have a principal value of 5 MHz or more in HSE06, and the mean is of the changes' sizes, in the principal value whose axis lies nearest to that of HSE06's largest.", "DD-PBE0": {"overlap_of_the_atoms'_spins": 0.98, "shells_with_the_same_sign_of_a": "8 of 8", "same_strongest_shell": true, "mean_change_in_the_largest_principal_value_percent": 4}, "r²SCAN": {"overlap_of_the_atoms'_spins": 0.99, "shells_with_the_same_sign_of_a": "8 of 8", "same_strongest_shell": true, "mean_change_in_the_largest_principal_value_percent": 9}, "PBEsol": {"overlap_of_the_atoms'_spins": 0.93, "shells_with_the_same_sign_of_a": "8 of 8", "same_strongest_shell": true, "mean_change_in_the_largest_principal_value_percent": 10}}, "host_crystal": {"space_group": "P6_3mc", "primitive_cell_Å": ["3.0779 0.0000 0.0000", "-1.5390 2.6655 0.0000", "0.0000 0.0000 10.0772"], "supercell_matrix": [[0, 4, 0], [2, -1, -1], [-5, -2, 0]], "nearest_image_Å": 12.3}, "run_times": ["a rough start in PBEsol or PBEsol+U, an HSE06 relaxation, and the couplings in HSE06 and then in the three other methods, and in PBEsol on a mesh, in VASP (162 atoms): 3,508 s on 16 vCPUs (Intel Xeon)."]}